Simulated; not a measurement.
{"material": "ZrSi₂ on CdS(10-10)", "family": "semiconductors under one contact", "design": {"semiconductor": "CdS", "face": "(10-10)", "contact": "ZrSi2"}, "name": "ZrSi₂ on CdS(10-10)", "semiconductor": "CdS", "semiconductor_face": "(10-10)", "contact": "ZrSi2", "contact_structure": "C49", "contact_space_group": "Cmcm", "spin": "none, so any magnetic order is left out", "terminating_element": null, "segregated_element": null, "method": "Periodic cells of alternating semiconductor and contact, each with two interfaces and its own orientation of the contact, which takes the strain. The learned potential PET-MAD chose each cell's endings and arrangement. Our DFT code then relaxed all but the semiconductor's middle in r²SCAN (PAW, 480 eV). A barrier joins r²SCAN's Fermi level to the bulk's HSE06 band edges through the electrostatic potential in that middle, with spin–orbit coupling in the valence edge. It and the interface energy are means of the cell's two interfaces. The interface energy is against the bulk semiconductor and the strained contact, whose strain energy is the learned potential's, at the chemical potentials given, which are in the middle of any range that is left free, and against the pure element for any added atoms. That with no reservoir has each cell at the potentials that favour it least, of those that the two crystals allow. A relaxation has settled once its forces are under 0.12 eV/Å and the next step promises under 0.03 eV, or once they are under 0.35 eV/Å and two steps have gained under 0.03 eV.", "check_against_measurements": {"summary": "The calculated electron barriers were compared with 84 published values, for cleanly laid metals and a few silicides on 16 semiconductors, and their difference between two semiconductors under one contact was 0.42 eV off (root mean square), or 0.38 eV without two partly finished cases. Diamond, SiC, GaN and ZnO were then set aside, as their barriers had been 0.6 to 1.2 eV off in separate checks of changing the contact, and on the other eleven it was 0.30 eV off, against 0.58 eV for predicting none, with barriers that were 0.16 eV too low on average, and nearly 0.4 eV on ZnS, ZnTe and CdTe. The difference between two contacts on one III–V crystal was worse than predicting none, and so was that between two nitrides or other such compounds on Si or Ge. On Ge, counting a later comparison, six of the seven contacts that were calculated under 0.35 eV measure 0.49 to 0.60. The ordered alloys, InAs, GaSb, AlSb, AlP, BP, BAs, BeTe, CdSe, the polar faces of CdS, compound contacts on any of these but Si and Ge, hole barriers, interface energies and the effect of changing the face are unchecked.", "properties": {"electron barrier": {"bar": "missed, with an error in a change of 0.42 eV, against a bar of 0.40 and 1.50 for predicting no change, once two partly finished cases are counted", "least_change_taken_as_resolved": "0.45 eV"}}, "failed": {"a barrier's change between two contacts on one III–V crystal": "an error in a change of 0.22 eV, against a bar of 0.40 and 0.17 for predicting no change", "a barrier's change between two nitrides or other such compounds on Si or Ge": "an error in a change of 0.36 eV, against a bar of 0.40 and 0.26 for predicting no change"}}, "notes": ["with one cell, the barrier is that of the arrangement found, and another search could give a different one", "every interface is clean and at 0 K; the search lets the outer 3 to 4 Å of each crystal mix, which for a reactive metal can take up most or all of the contact, as that may be only 11 Å thick", "the search is short and can miss the lowest arrangement, and the barriers have no image lowering or band bending", "the k-mesh is shifted to leave out the zone's centre, so states at a band's very edge aren't sampled; a negative barrier means that the Fermi level lies in the band, and its size is rough", "VASP supplied the band edges' small steps from the k-mesh to the true extrema, and the spin–orbit shift"], "caution": "Some of these results are doubtful; see the notes after them.", "electron_barrier_eV": 0.23, "hole_barrier_eV": 1.93, "hse06_band_gap_eV": 2.16, "interface_energy_J_per_m2": 0.36, "interface_energy_with_no_reservoir_J_per_m2": 1.21, "values_are": "means over the cells", "cells_without_a_result": 0, "barrier_standard_error_eV": 0.39, "barrier_standard_error_is": "from the difference between a cell's two interfaces", "chemical_potentials_against_the_elements_eV": {"Cd": -0.81, "S": -0.81, "Zr": -0.99, "Si": -0.5}, "cells": [{"contact_face": "(110)", "contact_strains_percent": [4.9, -4.0], "area_angstrom2": 113.1, "formula": "Cd57S62Si48Zr32", "electron_barrier_eV": 0.23, "hole_barrier_eV": 1.93, "interface_energy_J_per_m2": 0.36, "rough_electron_barriers_at_the_semiconductors_upper_and_lower_faces_from_the_field_in_its_middle_eV": [0.62, -0.15], "k_mesh": [4, 2, 1], "largest_force_eV_per_angstrom": 0.087, "relaxation_settled": true, "thickest_mixed_layer_angstrom": 0.0, "contact_atoms": 80, "contact_atoms_over_3.6_angstrom_from_the_semiconductors": 51, "structure_from_the_learned_potential": {"lattice_angstrom": [[4.17, 6.778, 0.0], [-12.511, 6.778, 0.0], [-4.495, -1.559, 38.988]], "species": ["Si", "Si", "Si", "Si", "Si", "Si", "Si", "Si", "Si", "Si", "Si", "Si", "Si", "Si", "Si", "Si", "Zr", "Zr", "Zr", "Zr", "Zr", "Zr", "Zr", "Zr", "S", "Cd", "S", "Cd", "S", "S", "S", "Cd", "S", "S", "S", "Cd", "Cd", "Cd", "S", "S", "Cd", "S", "Cd", "Cd", "S", "Cd", "S", "Cd", "S", "Cd", "S", "Cd", "S", "Cd", "S", "Cd", "S", "Cd", "S", "Cd", "S", "Cd", "S", "Cd", "S", "Cd", "S", "Cd", "S", "Cd", "S", "Cd", "S", "Cd", "S", "Cd", "S", "Cd", "S", "Cd", "S", "Cd", "S", "Cd", "S", "Cd", "S", "Cd", "S", "Cd", "S", "Cd", "S", "Cd", "S", "Cd", "S", "Cd", "S", "Cd", "S", "Cd", "S", "Cd", "S", "Cd", "S", "Cd", "S", "S", "S", "Cd", "Cd", "Cd", "Cd", "S", "S", "Cd", "Cd", "S", "S", "S", "Cd", "Cd", "S", "S", "Cd", "Cd", "S", "Cd", "Cd", "S", "S", "Cd", "S", "S", "Cd", "Cd", "S", "Cd", "S", "S", "S", "Zr", "Zr", "Zr", "Zr", "Zr", "Zr", "Zr", "Zr", "Si", "Si", "Si", "Si", "Si", "Si", "Si", "Si", "Si", "Si", "Si", "Si", "Si", "Si", "Si", "Si", "Zr", "Zr", "Zr", "Zr", "Zr", "Zr", "Zr", "Zr", "Si", "Si", "Si", "Si", "Si", "Si", "Si", "Si", "Si", "Si", "Si", "Si", "Si", "Si", "Si", "Si", "Zr", "Zr", "Zr", "Zr", "Zr", "Zr", "Zr", "Zr"], "cartesian_positions_angstrom": [[-9.838, 8.266, -15.232], [-3.607, 4.937, -15.23], [-6.675, 6.596, -15.252], [-0.475, 3.2, -15.129], [0.594, 8.334, -14.505], [-2.614, 9.894, -14.519], [-5.624, 11.698, -14.531], [3.718, 6.714, -14.435], [-7.982, 11.305, -14.208], [-4.943, 9.442, -14.229], [1.375, 6.176, -14.154], [-1.731, 7.781, -14.015], [-8.022, 7.812, -13.644], [1.319, 2.67, -13.535], [-1.878, 4.516, -13.554], [-4.921, 6.229, -13.535], [-4.524, 3.506, -13.04], [-7.56, 5.1, -13.038], [-10.694, 6.858, -12.952], [-1.467, 1.82, -12.771], [-6.617, 10.071, -12.347], [2.684, 4.79, -12.287], [-3.613, 8.47, -12.152], [-0.117, 6.766, -11.967], [0.147, 4.099, -11.5], [-3.26, 5.343, -11.209], [-3.453, 2.269, -11.093], [-8.295, 7.583, -11.028], [-4.466, 10.702, -10.986], [2.349, 6.69, -10.702], [-8.412, 10.293, -10.535], [-5.826, 3.923, -10.405], [-10.696, 7.22, -10.303], [-2.12, 7.345, -10.291], [-5.884, 7.563, -10.264], [1.547, 2.915, -9.746], [-6.147, 9.815, -9.199], [2.07, 6.687, -8.052], [-2.14, 4.152, -8.086], [-6.17, 4.142, -7.911], [-10.496, 6.742, -7.74], [1.912, 4.143, -7.647], [-2.004, 6.614, -7.722], [-6.16, 6.655, -7.776], [-6.249, 11.06, -7.186], [-4.032, 3.386, -6.635], [0.08, 7.584, -6.694], [-0.306, 3.39, -6.571], [-0.112, 0.809, -6.694], [-3.946, 10.1, -6.527], [-4.1, 7.576, -6.638], [-8.53, 10.068, -6.516], [-8.309, 7.543, -6.715], [0.0, 6.781, -4.214], [0.0, 4.226, -4.214], [0.0, 0.003, -4.214], [-8.341, 11.004, -4.214], [-4.17, 6.781, -4.214], [-4.17, 4.226, -4.214], [-8.341, 6.781, -4.214], [-4.17, 11.004, -4.214], [-2.085, 3.392, -3.01], [2.085, 7.615, -3.01], [2.085, 3.392, -3.01], [-10.426, 7.615, -3.01], [-6.256, 3.392, -3.01], [-2.085, 7.615, -3.01], [-6.256, 10.169, -3.01], [-6.256, 7.615, -3.01], [2.085, 6.781, -0.602], [2.085, 4.226, -0.602], [-10.426, 6.781, -0.602], [-6.256, 11.004, -0.602], [-2.085, 6.781, -0.602], [-2.085, 4.226, -0.602], [-6.256, 6.781, -0.602], [-6.256, 4.226, -0.602], [0.0, 3.392, 0.602], [0.0, 0.837, 0.602], [-8.341, 10.169, 0.602], [-8.341, 7.615, 0.602], [-4.17, 3.392, 0.602], [0.0, 7.615, 0.602], [-4.17, 10.169, 0.602], [-4.17, 7.615, 0.602], [0.0, 0.003, 3.01], [-8.341, 11.004, 3.01], [-8.341, 6.781, 3.01], [-4.17, 11.004, 3.01], [0.0, 6.781, 3.01], [0.0, 4.226, 3.01], [-4.17, 6.781, 3.01], [-4.17, 4.226, 3.01], [2.085, 3.392, 4.214], [-10.426, 7.615, 4.214], [-6.256, 10.169, 4.214], [-6.256, 7.615, 4.214], [-2.085, 3.392, 4.214], [2.085, 7.615, 4.214], [-6.256, 3.392, 4.214], [-2.085, 7.615, 4.214], [-10.361, 6.743, 6.611], [-6.213, 10.963, 6.648], [-6.22, 6.802, 6.634], [-6.268, 4.236, 6.634], [2.025, 6.73, 6.569], [2.102, 4.184, 6.62], [-2.154, 6.814, 6.621], [-2.11, 4.258, 6.596], [-0.018, 0.8, 7.65], [-0.032, 7.66, 7.72], [-8.311, 10.082, 7.767], [-0.033, 3.343, 7.717], [-4.174, 3.44, 7.83], [-4.137, 10.185, 7.917], [-8.305, 7.537, 7.9], [-4.174, 7.623, 7.939], [3.858, 6.668, 9.969], [-0.018, 6.803, 10.084], [-0.002, 4.218, 10.1], [-8.41, 10.888, 10.202], [-4.092, 4.313, 10.234], [-8.185, 6.74, 10.361], [-4.12, 6.878, 10.404], [-4.121, 10.952, 10.395], [-10.584, 7.324, 11.059], [-10.535, 9.85, 11.094], [-2.035, 3.247, 11.278], [1.995, 7.549, 11.34], [-6.308, 10.224, 11.462], [-6.105, 3.419, 11.458], [-1.955, 7.671, 11.51], [-6.187, 7.599, 11.686], [-11.239, 6.576, 13.312], [-1.398, 4.477, 13.568], [-10.448, 9.736, 13.725], [-0.765, 7.153, 13.749], [-8.151, 10.923, 13.953], [-5.446, 4.125, 13.972], [-6.204, 8.935, 14.062], [-8.536, 5.954, 14.054], [-1.258, 1.008, 14.338], [-3.788, 7.274, 14.796], [-0.047, 3.019, 15.229], [-6.261, 6.217, 15.291], [-3.219, 4.756, 15.312], [-9.336, 8.059, 15.342], [-2.139, 9.465, 15.974], [-5.323, 11.329, 16.011], [1.066, 7.85, 16.099], [-8.419, 13.105, 16.116], [-4.853, 8.609, 16.551], [1.424, 5.223, 16.67], [-7.99, 10.327, 16.651], [-1.649, 6.836, 16.693], [-1.769, 3.545, 17.232], [-11.152, 8.634, 17.239], [-7.934, 6.929, 17.287], [-4.927, 5.175, 17.35], [-7.273, 4.654, 17.55], [-4.12, 3.016, 17.584], [-10.298, 6.484, 17.598], [-0.961, 1.402, 17.715], [-9.317, 11.566, 18.298], [-3.038, 8.134, 18.286], [0.116, 6.452, 18.336], [-6.212, 9.877, 18.304], [0.504, 3.781, 18.9], [-2.621, 5.454, 18.892], [-5.721, 7.182, 18.866], [-8.884, 8.86, 18.871], [-2.767, 1.887, 19.652], [-5.881, 3.556, 19.611], [-8.977, 5.256, 19.607], [-12.104, 6.962, 19.642], [1.886, 5.984, 20.206], [-1.252, 7.662, 20.19], [-4.366, 9.346, 20.158], [-7.488, 11.057, 20.152], [-1.278, 4.292, 20.894], [-4.379, 6.01, 20.874], [-7.5, 7.699, 20.846], [-10.651, 9.383, 20.877], [-0.501, 2.127, 21.22], [-3.624, 3.833, 21.234], [-6.71, 5.531, 21.192], [-9.84, 7.219, 21.199], [0.522, 7.227, 21.934], [-2.599, 8.917, 21.913], [-5.706, 10.604, 21.873], [-8.837, 12.307, 21.918], [0.978, 4.547, 22.478], [-2.143, 6.234, 22.484], [-5.271, 7.927, 22.471], [-8.372, 9.63, 22.437], [-2.29, 2.633, 23.244], [-5.398, 4.335, 23.229], [-8.471, 6.034, 23.169], [-11.638, 7.741, 23.168]]}, "structure_relaxed_in_r2scan": {"lattice_angstrom": [[4.17, 6.778, 0.0], [-12.511, 6.778, 0.0], [-4.487, -1.545, 39.018]], "species": ["Si", "Si", "Si", "Si", "Si", "Si", "Si", "Si", "Si", "Si", "Si", "Si", "Si", "Si", "Si", "Si", "Zr", "Zr", "Zr", "Zr", "Zr", "Zr", "Zr", "Zr", "S", "Cd", "S", "Cd", "S", "S", "S", "Cd", "S", "S", "S", "Cd", "Cd", "Cd", "S", "S", "Cd", "S", "Cd", "Cd", "S", "Cd", "S", "Cd", "S", "Cd", "S", "Cd", "S", "Cd", "S", "Cd", "S", "Cd", "S", "Cd", "S", "Cd", "S", "Cd", "S", "Cd", "S", "Cd", "S", "Cd", "S", "Cd", "S", "Cd", "S", "Cd", "S", "Cd", "S", "Cd", "S", "Cd", "S", "Cd", "S", "Cd", "S", "Cd", "S", "Cd", "S", "Cd", "S", "Cd", "S", "Cd", "S", "Cd", "S", "Cd", "S", "Cd", "S", "Cd", "S", "Cd", "S", "Cd", "S", "S", "S", "Cd", "Cd", "Cd", "Cd", "S", "S", "Cd", "Cd", "S", "S", "S", "Cd", "Cd", "S", "S", "Cd", "Cd", "S", "Cd", "Cd", "S", "S", "Cd", "S", "S", "Cd", "Cd", "S", "Cd", "S", "S", "S", "Zr", "Zr", "Zr", "Zr", "Zr", "Zr", "Zr", "Zr", "Si", "Si", "Si", "Si", "Si", "Si", "Si", "Si", "Si", "Si", "Si", "Si", "Si", "Si", "Si", "Si", "Zr", "Zr", "Zr", "Zr", "Zr", "Zr", "Zr", "Zr", "Si", "Si", "Si", "Si", "Si", "Si", "Si", "Si", "Si", "Si", "Si", "Si", "Si", "Si", "Si", "Si", "Zr", "Zr", "Zr", "Zr", "Zr", "Zr", "Zr", "Zr"], "cartesian_positions_angstrom": [[-9.834, 8.272, -15.25], [-3.618, 4.928, -15.261], [-6.663, 6.596, -15.258], [-0.462, 3.205, -15.15], [0.576, 8.318, -14.515], [-2.595, 9.892, -14.539], [-5.661, 11.675, -14.519], [3.706, 6.667, -14.429], [-7.997, 11.268, -14.196], [-4.922, 9.457, -14.248], [1.369, 6.162, -14.174], [-1.746, 7.769, -14.034], [-8.028, 7.806, -13.637], [1.344, 2.682, -13.558], [-1.892, 4.496, -13.596], [-4.926, 6.243, -13.526], [-4.504, 3.534, -13.058], [-7.586, 5.064, -13.071], [-10.685, 6.887, -12.998], [-1.467, 1.83, -12.843], [-6.643, 10.007, -12.338], [2.667, 4.78, -12.294], [-3.614, 8.452, -12.18], [-0.059, 6.831, -11.985], [0.102, 4.123, -11.515], [-3.259, 5.337, -11.147], [-3.387, 2.299, -11.14], [-8.271, 7.527, -11.03], [-4.458, 10.69, -10.987], [2.332, 6.652, -10.657], [-8.416, 10.299, -10.526], [-5.814, 4.033, -10.444], [-10.675, 7.228, -10.303], [-2.072, 7.383, -10.289], [-5.847, 7.614, -10.254], [1.526, 2.928, -9.796], [-6.142, 9.866, -9.211], [2.066, 6.666, -8.067], [-2.129, 4.153, -8.06], [-6.178, 4.169, -7.898], [-10.497, 6.743, -7.764], [1.912, 4.115, -7.645], [-1.997, 6.629, -7.765], [-6.14, 6.684, -7.791], [-6.25, 11.068, -7.162], [-4.048, 3.385, -6.657], [0.086, 7.583, -6.683], [-0.288, 3.367, -6.577], [-0.116, 0.792, -6.682], [-3.946, 10.107, -6.54], [-4.083, 7.586, -6.622], [-8.523, 10.058, -6.529], [-8.31, 7.541, -6.707], [0.0, 6.781, -4.214], [0.0, 4.226, -4.214], [0.0, 0.003, -4.214], [-8.341, 11.004, -4.214], [-4.17, 6.781, -4.214], [-4.17, 4.226, -4.214], [-8.341, 6.781, -4.214], [-4.17, 11.004, -4.214], [-2.085, 3.392, -3.01], [2.085, 7.615, -3.01], [2.085, 3.392, -3.01], [-10.426, 7.615, -3.01], [-6.256, 3.392, -3.01], [-2.085, 7.615, -3.01], [-6.256, 10.169, -3.01], [-6.256, 7.615, -3.01], [2.085, 6.781, -0.602], [2.085, 4.226, -0.602], [-10.426, 6.781, -0.602], [-6.256, 11.004, -0.602], [-2.085, 6.781, -0.602], [-2.085, 4.226, -0.602], [-6.256, 6.781, -0.602], [-6.256, 4.226, -0.602], [0.0, 3.392, 0.602], [0.0, 0.837, 0.602], [-8.341, 10.169, 0.602], [-8.341, 7.615, 0.602], [-4.17, 3.392, 0.602], [0.0, 7.615, 0.602], [-4.17, 10.169, 0.602], [-4.17, 7.615, 0.602], [0.0, 0.003, 3.01], [-8.341, 11.004, 3.01], [-8.341, 6.781, 3.01], [-4.17, 11.004, 3.01], [0.0, 6.781, 3.01], [0.0, 4.226, 3.01], [-4.17, 6.781, 3.01], [-4.17, 4.226, 3.01], [2.085, 3.392, 4.214], [-10.426, 7.615, 4.214], [-6.256, 10.169, 4.214], [-6.256, 7.615, 4.214], [-2.085, 3.392, 4.214], [2.085, 7.615, 4.214], [-6.256, 3.392, 4.214], [-2.085, 7.615, 4.214], [-10.371, 6.732, 6.622], [-6.216, 10.958, 6.638], [-6.22, 6.788, 6.644], [-6.272, 4.231, 6.627], [2.032, 6.725, 6.581], [2.101, 4.184, 6.607], [-2.15, 6.804, 6.629], [-2.113, 4.255, 6.588], [-0.017, 0.811, 7.637], [-0.031, 7.662, 7.697], [-8.314, 10.072, 7.771], [-0.033, 3.348, 7.728], [-4.176, 3.433, 7.84], [-4.14, 10.178, 7.932], [-8.311, 7.532, 7.873], [-4.175, 7.625, 7.908], [3.886, 6.672, 9.976], [-0.026, 6.807, 10.078], [-0.015, 4.231, 10.088], [-8.428, 10.894, 10.172], [-4.098, 4.312, 10.224], [-8.199, 6.73, 10.35], [-4.122, 6.87, 10.391], [-4.134, 10.951, 10.383], [-10.578, 7.333, 11.061], [-10.548, 9.866, 11.106], [-2.04, 3.255, 11.31], [1.996, 7.551, 11.306], [-6.34, 10.222, 11.486], [-6.114, 3.434, 11.48], [-1.968, 7.681, 11.464], [-6.2, 7.616, 11.598], [-11.255, 6.576, 13.359], [-1.377, 4.486, 13.564], [-10.458, 9.747, 13.72], [-0.731, 7.263, 13.719], [-8.141, 10.885, 13.957], [-5.416, 4.136, 13.959], [-6.262, 8.902, 14.088], [-8.464, 5.91, 14.051], [-1.289, 0.974, 14.339], [-3.758, 7.256, 14.787], [-0.069, 2.967, 15.234], [-6.189, 6.231, 15.32], [-3.164, 4.764, 15.323], [-9.302, 8.03, 15.304], [-2.104, 9.508, 16.027], [-5.296, 11.361, 16.048], [1.033, 7.798, 16.138], [-8.438, 13.081, 16.151], [-4.852, 8.623, 16.561], [1.41, 5.199, 16.704], [-7.996, 10.32, 16.648], [-1.635, 6.83, 16.701], [-1.738, 3.574, 17.244], [-11.109, 8.66, 17.227], [-7.914, 6.946, 17.267], [-4.908, 5.161, 17.36], [-7.251, 4.69, 17.578], [-4.084, 3.013, 17.59], [-10.28, 6.514, 17.591], [-0.924, 1.446, 17.689], [-9.32, 11.552, 18.324], [-3.068, 8.116, 18.264], [0.098, 6.436, 18.366], [-6.206, 9.855, 18.284], [0.505, 3.764, 18.914], [-2.636, 5.446, 18.921], [-5.728, 7.16, 18.896], [-8.867, 8.849, 18.892], [-2.747, 1.875, 19.663], [-5.865, 3.548, 19.608], [-8.99, 5.262, 19.613], [-12.101, 6.975, 19.637], [1.882, 5.966, 20.218], [-1.253, 7.646, 20.207], [-4.367, 9.335, 20.151], [-7.486, 11.046, 20.167], [-1.272, 4.292, 20.916], [-4.385, 5.989, 20.897], [-7.519, 7.665, 20.875], [-10.641, 9.377, 20.893], [-0.473, 2.146, 21.23], [-3.613, 3.825, 21.244], [-6.719, 5.503, 21.208], [-9.854, 7.212, 21.216], [0.533, 7.234, 21.944], [-2.584, 8.932, 21.933], [-5.702, 10.621, 21.887], [-8.828, 12.318, 21.918], [0.995, 4.55, 22.51], [-2.13, 6.239, 22.514], [-5.268, 7.927, 22.466], [-8.376, 9.632, 22.466], [-2.263, 2.649, 23.247], [-5.386, 4.356, 23.255], [-8.467, 6.047, 23.18], [-11.638, 7.761, 23.192]]}}], "notes_on_the_results": {"notes": ["in cell 1 the two interfaces together are rich in the semiconductor's anions, as the search could choose among a face's endings and add atoms; a real contact with fewer to draw on could have another barrier", "at electron barriers under 0.18 eV the Fermi level is inside r²SCAN's own conduction band, whose electrons may hold the barrier up", "the search could add or remove atoms at the chemical potentials given, as if from a reservoir, and the interface energy includes what that gained; had the two crystals been their only source, with pure elements left over, the same cells would give 1.21 J/m², or less if those elements reacted in turn", "the calculated gap is 0.2 to 0.4 eV narrower than the measured one"]}, "run_times": ["structure search with the learned potential PET-MAD (199 atoms): 1,192 s on 16 vCPUs (AMD EPYC).", "r²SCAN relaxation in our DFT code (199 atoms): 343 s on 16 vCPUs (Intel Xeon).", "r²SCAN single point in our DFT code (199 atoms): 424 s on 60 vCPUs (Intel Xeon)."]}